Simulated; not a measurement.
{"formula": "Si5O(PO4)6", "space_group": "R-3", "property": "point defect", "of": {"defect": "As on Si's site", "site": ["Si", "6c", 0, 0, 0.1799]}, "method": {"name": "r²SCAN supercell at one k-point, searched from several starting structures in PBEsol, corrected for its size, and set against HSE06's band edges", "program": "VASP 6.6.1, with our DFT code for the band edges and the permittivity, and pydefect 0.10.1 for the correction", "known_error": "Twenty donors' levels were 0.15 eV from measured ones on average, but the seven deeper than 0.1 eV were 0.4 off and the worst 1.4, and localised holes were up to 0.8 eV too deep; formation energies were 0.5 eV off for Schottky and Frenkel pairs, nearly all in halides, and a like calculation of neutral oxygen vacancies was 0.8 eV off."}, "notes": ["The remaining notes are on the crystal's structure and ground state.", "The gap in r²SCAN is typically 20 to 30% too narrow, by our tests."], "caution": "Some of these results are doubtful; see the notes after them.", "structure": {"cell": {"a": 7.868, "c": 24.196}, "sites": [["Si", "3a", 0, 0, 0], ["Si", "6c", 0, 0, 0.1799], ["Si", "6c", 0, 0, 0.4342], ["P", "18f", 0.0191, 0.2856, 0.9075], ["O", "3b", 0, 0, 0.5], ["O", "18f", 0.0206, 0.8188, 0.4101], ["O", "18f", 0.0647, 0.2092, 0.9593], ["O", "18f", 0.0804, 0.8742, 0.7783], ["O", "18f", 0.0828, 0.87, 0.1374]], "relaxed_in": "r²SCAN", "starting_structure": "a calculated one from the Materials Project"}, "values": {"host_band_gap_eV": 7.84, "stable_charges": [1, 0, -1], "transition_levels": [{"charges": "+1/0", "above_valence_band_eV": null, "below_conduction_band_eV": null}, {"charges": "0/-1", "above_valence_band_eV": 4.11, "below_conduction_band_eV": 3.74, "kind": "hole localised at the defect"}], "formation_energy_with_fermi_level_at_valence_band_top_eV": {"+1": -2.26, "0": 1.34, "-1": 5.45}, "formation_energy_with_fermi_level_in_mid_gap_eV": 1.34, "growth_for_these_energies": {"favours_the_defect": "most", "chemical_potentials_from_elements_at_0_K_eV": {"As": -1.67, "Si": -7.04}, "in_equilibrium_with": ["O₂ gas at 1000 K and 1 bar", "solid SiP₂O₇ from the Materials Project", "solid AsPO₄ from the Materials Project"]}, "unpaired_electrons": {"+1": 0, "0": 1, "-1": 0}}, "ground_state": {"method": "r²SCAN", "program": "our DFT code", "energy_above_hull_meV_per_atom": 0, "magnetic_order": "none"}, "notes_on_the_results": {"notes": ["Charges from +1 to −1 were calculated, in a supercell of 108 atoms whose images lie 9.3 Å apart. There, at one mean-value k-point, away from Γ, VASP relaxed 13 defect structures with PBEsol, and then, with r²SCAN, the best at each charge that the defect held. A relaxation stops, often at its first step in the second functional, once it is predicted to gain under 4 meV more in the first or 8 meV in the second, and that gain is counted. One that runs out of steps may have up to 50 meV left. The size correction (after Kumagai and Oba) uses a static permittivity of 5.0 to 5.4 by axis. Of three sites it is on the one that is lowest at a charge of +1, by 0.06 and 0.96 eV in PBEsol. Its other charges were started only there, and on another site its levels may differ.", "Aligned by the mean electrostatic potential, HSE06's valence-band top lies 0.90 eV below r²SCAN's, and its conduction-band bottom 0.26 eV above r²SCAN's, whose gap is 6.69 eV with the supercell's settings. Unless it is said below, a deep level stays put while those edges move, so its depth changes by that edge's shift.", "The level (+1/0) isn't settled, since if the localised hole comes out too deep, it comes out too near the valence band. The crossing (+1/−1) doesn't depend on that, and lies 3.85 eV above the valence-band top. At the level (0/−1) the hole is localised on a single As (one with 5 O neighbours). Its energy is taken from the orbital that it empties, in the distorted cell with that orbital filled, since r²SCAN would spread it out, and moves with the valence-band top from r²SCAN to HSE06. In our tests holes that spread this far over their neighbours came out 0.2 to 0.3 eV too deep in a cell of the usual size.", "At a charge of +1, it has 6 O at 1.79 to 1.83 Å, where Si had 6 O at 1.74 to 1.79 Å. At a charge of −1, it has 5 O at 1.87 to 2.25 Å, where Si had 6 O at 1.74 to 1.79 Å (of which 1 O is now 2.36 Å away), and one O atom has moved 0.7 Å away from the defect's site. At a charge of 0 the defect has the localised hole. 39% of its orbital is on one As, with 49% in all on six O nearby. The As's 5 bonds to O, of 1.87 to 2.25 Å, shorten by between 0.02 and 0.21 Å. Another bond of 2.36 Å, between one As and one O, shortens by 0.32 Å.", "The following capture's numbers are only for information, and aren't settled, since the carrier is loosely trapped, and in GaN such a one's emission came out 0.8 eV too low. At a charge of 0 the defect can capture an electron from the conduction-band bottom, which frees 3.74 eV. The atoms then move, by 3.1 amu^½ Å in mass-weighted distance, and give 1.72 eV to phonons, so the emission peaks at 2.01 eV. Of that relaxation, 0.39 eV is the correction for the cell's size, mostly for the ions' polarisation beyond it. The motion and its forces are only those within the cell. By the forces that set off that motion, the phonons' mean energy is 93 meV, and so the Huang–Rhys factor is 19. That makes the band 0.94 eV wide at half its height in the cold, and 0.97 eV at 300 K. The two states' parabolas cross 0.59 eV up, which is the classical barrier to capture without light. Any error in HSE06's gap passes into these energies.", "By this method a hole also traps itself in the perfect crystal, by 0.84 eV, so no more than the rest of its depth binds it to the defect.", "These numbers aren't settled, and are only for information. Counted from the valence-band top, the runs put the level (+1/0) at 3.60 eV.", "O₂ is taken as no richer than at 1000 K and 1 bar, and all else is at 0 K. With the Fermi level less than 2.26 eV above the valence-band top, or less than 2.39 eV below the conduction-band bottom, its energy is below zero, so it would form until it had pushed the Fermi level back.", "The charge 0 is stable by only 0.25 eV, which is within this method's error, so it may not be stable at all. Only the nearest neighbours are listed, so longer bonds may be left out. HSE06 often makes so wide a gap too narrow, by a few tenths of an eV or, in the widest, by over 2 eV, so levels may lie further from one edge or both than is given, and one just inside the true gap may be missed. The edges' error also passes into the formation energies of charged states, and of those with a shallow or localised carrier."]}, "run_times": {"this_property": ["Our DFT code, r²SCAN single point (36 atoms, 25 k-points): 10 s on 4 vCPUs (AMD EPYC).", "Our DFT code, HSE06 single point with band energies (36 atoms, 16 k-points, bands at 1 k-point): 66 s on 16 vCPUs (AMD EPYC).", "Our DFT code, r²SCAN single point with band energies (36 atoms, 4×4×4 k-mesh, bands at 4 k-points): 8 s on 16 vCPUs (AMD EPYC).", "Our DFT code, r²SCAN DFPT Γ-point phonons, permittivity and Born charges with their ground state (36 atoms, 25 k-points, further k-points of its own for the field's response): 82 s on 16 vCPUs (AMD EPYC).", "pydefect, finite-size charge corrections, 21 runs: 2 to 5 s each on 4 vCPUs (AMD EPYC), summing to 59 s.", "Its runs, timed or not, include those on the perfect crystal, and any on an element, but not those behind its hull of competing phases."]}}